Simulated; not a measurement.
{"property": "migration barrier of a dopant or an impurity", "host": "SiGe", "host_structure": "ordered zinc-blende", "guest": "Pd", "defect": "interstitial Pd", "charge": 0, "unpaired_electrons": 0, "choice_of_charge": "A rough first look in r²SCAN tried the charges +2, +1 and 0, and set aside +2 and +1, for which it had no lowest form that held its carriers. This one was taken as the only one left. It needn't be the stable one at a given Fermi level.", "definition": "The highest point of the lowest path that was found on which the guest can travel without end in at least one direction, counted from the defect's lowest form (a form is a relaxed local minimum), at a fixed charge and spin. As for diffusion in equilibrium, the path needn't pass through that form, though a guest that starts there has to get out of it first. The guest may take a host atom's site while that atom stays beside it (within 3.3 Å for the lowest form, unless the path has a lower one, and about 4.7 Å on the way, or 0.3 Å more in the larger cell). It leaves out the energy to form the defect, and any trapping at others.", "method": "Plane-wave PAW DFT in our DFT code, on the host's r²SCAN lattice, with the supercell fixed and all atoms free. Forms were relaxed from many starts and joined by climbing-image elastic bands, in r²SCAN at 420 eV, in 64 sites with 2×2×2 k-points. The search then went on from its low forms and hops in 216 sites with one mean-value k-point. In all it took 36 relaxations and 8 bands in r²SCAN. r²SCAN's barrier is from single points on the deciding structures, at 520 eV with 2×2×2 k-points. HSE06's adds to each of those the change from r²SCAN to HSE06 in the 64-site cell, where both relaxed the forms and the bands. HSE06 had no search of its own. The barrier has no spin polarisation. Single points at 420 eV, with the searches' k-points, then tested the lowest form and the highest saddle against r²SCAN's triplet and, if that lay under 2.5 eV above, against a start with opposite spins. Warnings about magnetism can come from those. There is no zero-point, thermal, spin–orbit or added dispersion term.", "known_errors": "Against measured barriers of interstitials, r²SCAN missed 13 in covalent semiconductors, mostly silicon, by 0.11 eV on average (at worst 0.75 too low); 5 of H, Li and He in TiO₂, SnO₂ and In₂O₃ by 0.42 eV on average (at worst 1.15 too low); and 10 loosely measured ones, most in nitrides, by 0.43 eV on average (at worst 1.15 too low). HSE06 did about as well. None was of a halogen or in HfO₂, ZrO₂ or Al₂O₃, and a measured barrier can include trapping or be along a harder direction. The search can miss a lower form or path. A second one, with other random starts and twice the effort, moved 3 of 97 barriers by over 0.1 eV. VASP, on the same structures, came within 0.02 eV of 18 r²SCAN barriers of closed-shell defects in hosts with a gap, on average, and 0.11 at worst.", "migration_barrier_eV": {"r2SCAN": 0.32, "HSE06": 0.3}, "r2SCAN_barrier_is_for_travel": "in all three dimensions", "directions": {"about": "These are r²SCAN's as relaxed, and those by extent count from form A. Directions and planes are in the conventional cell, and stand for their equivalents, which together may span more dimensions than one path does. All but the lowest had a lighter search, and so are upper bounds.", "r2SCAN_barriers_by_extent_of_travel_eV": {"in all three dimensions": 0.32}}, "path": {"about": "Structures and energies here are r²SCAN's as relaxed, before the final single points, and energies count from form A. A letter stands for all of a form's copies by symmetry, and a hop may be taken either way. Up to five of the lowest forms are listed, with those on the path. Other atoms than those named may lie well off their sites.", "forms": {"A": {"r2SCAN_energy_eV": 0.0, "is": "Pd between the sites. Nearest to the guest are 4 Si at 2.46 to 2.48 Å and 6 Ge at 2.80 to 2.84 Å."}}, "hops": [{"hop": 1, "between": ["A", "A"], "largest_moves": "Pd by 4.0 Å", "r2SCAN_energies_along_it_eV": [0.0, 0.03, 0.19, 0.32, 0.19, 0.03, 0.0], "is_the_highest": true}], "a_sequence_of_hops_that_repeats": [1], "at_the_highest_saddle": "Nearest to the guest are 4 Ge at 2.47 to 2.60 Å, 1 Si at 2.55 Å, 4 Si at 2.78 to 2.79 Å and 1 Si at 3.02 Å."}, "r2SCAN_as_relaxed_by_sites_in_the_supercell_eV": {"64": 0.32, "216": 0.32, "64, for the larger cell's form and saddle": 0.32}, "structures": {"about": "The cells are the host's r²SCAN ones. The atoms are those within 4.5 Å of the guest, in Å from it, as r²SCAN relaxed them. The saddle needn't lie beside the lowest form.", "space_group": "F-43m (216)", "conventional_cell_ang": [[5.545, 0.0, 0.0], [0.0, 5.545, 0.0], [0.0, 0.0, 5.545]], "supercell_ang": [[0.0, 0.0, 16.635], [16.635, 0.0, 0.0], [0.0, 16.635, 0.0]], "lowest_form": ["Pd 0.00 0.00 0.00", "Si -1.43 -1.41 1.41", "Si 1.43 1.44 1.40", "Si 1.43 -1.41 -1.45", "Si -1.42 1.44 -1.44", "Ge 0.00 0.01 2.80", "Ge 0.00 -2.80 -0.02", "Ge -2.82 0.01 -0.02", "Ge 2.82 0.02 -0.02", "Ge 0.00 2.83 -0.02", "Ge 0.00 0.01 -2.84"], "highest_saddle": ["Pd 0.00 0.00 0.00", "Ge -1.50 -1.50 -1.26", "Ge 1.51 1.51 -1.26", "Si 0.00 0.00 -2.55", "Ge -1.42 1.42 1.66", "Ge 1.42 -1.42 1.66", "Si -2.78 -0.02 0.21", "Si -0.02 -2.78 0.21", "Si 0.03 2.78 0.21", "Si 2.78 0.03 0.21", "Si 0.00 0.00 3.02", "Ge -1.38 1.39 -3.93", "Ge 1.39 -1.38 -3.93"]}, "warnings_in_any_run_including_those_set_aside": {"cutoff_below_recommended": "The cutoff of 420 eV is below the recommended 500 eV.", "lost_moment": "An atom or the cell lost its initial magnetic moment.", "no_starting_moments": "The calculation may have missed a lower-energy magnetic state."}, "run_times": ["a first look at one charge, with several r²SCAN relaxations side by side, in our DFT code (65 atoms): 776 s on 16 vCPUs (AMD EPYC).", "a stretch of the search, which is many r²SCAN relaxations and elastic bands, in our DFT code, 2 runs (65 to 217 atoms): 2,016 to 2,441 s each on 16 vCPUs (AMD EPYC).", "r²SCAN single point, in our DFT code, 2 runs (65 atoms): 48 to 63 s each on 16 vCPUs (AMD EPYC).", "r²SCAN single point, at the higher cutoff and on the finer mesh, in our DFT code, 2 runs (217 atoms): 287 to 360 s each on 16 vCPUs (AMD EPYC).", "relaxations in r²SCAN and then in HSE06, in our DFT code (65 atoms): 208 s on 16 vCPUs (AMD EPYC).", "elastic bands in r²SCAN and then in HSE06, with their ends' relaxations, in our DFT code (65 atoms): 930 s on 16 vCPUs (AMD EPYC).", "HSE06 single point, in our DFT code (65 atoms): 146 s on 16 vCPUs (AMD EPYC).", "r²SCAN single points that test a closed shell against spin-polarised states, in our DFT code (217 atoms): 819 s on 16 vCPUs (AMD EPYC).", "r²SCAN and HSE06 single points that test a closed shell against spin-polarised states, in our DFT code, 2 runs (65 atoms): 938 to 1,124 s each on 16 vCPUs (AMD EPYC)."]}